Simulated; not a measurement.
{"formula": "Ta2VGa2", "space_group": "P4/mbm", "property": "optical response and colour of a metal", "method": {"name": "r²SCAN", "program": "dft", "known_error": "In our tests on 21 metals, its reflectance near 633 nm missed the measured one by 4 percentage points in the median, but by 19 to 28 in copper, TiN and AuAl₂, and in an earlier test by 38 in VN."}, "notes": ["The spectrum is that of independent particles, without local fields or spin–orbit coupling. The free electrons' damping isn't calculated, but taken as 0.1 eV. The transitions between bands are smeared by 0.1 eV, and their lifetimes, which would smooth peaks and dips, are left out.", "A reflectance is a flat surface's at normal incidence, and the colour is that of its mirror reflection in daylight. They and ε are means over polarisations. The film is free-standing and has that mean ε, and the sunlight is AM1.5G. The sphere is far smaller than the wavelength, and a value for a range is a mean over photon energy.", "The lowest plasmon is taken as the first energy at which ε₁ rises through zero with an ε₂ under 2, or under 5 if that zero is sharp. The strongest peak of energy loss can lie far higher. Over 8 eV ε₁ often grazes zero, so the plasmon can be many eV wide, and another zero could have counted. Its energy hasn't been tested against measurement."], "values": {"unscreened_plasma_energy_of_free_electrons_eV": 3.49, "least_unscreened_plasma_energy_over_polarisations_eV": 3.22, "polarisation_of_plasmon_and_onset": "along c", "lowest_plasmon_eV": 19.48, "interband_onset_eV": null, "reflectance_percent": {"450 nm": 49, "550 nm": 50, "633 nm": 50, "650 nm": 50}, "permittivity_at_633_nm": {"ε1": 4.7, "ε2": 19}, "interband_ε2": {"0.5 eV": 50, "0.75 eV": 44, "1 eV": 33, "1.25 eV": 27, "1.5 eV": 23, "2 eV": 19, "3 eV": 14, "5 eV": 9.7}, "colour_CIELAB": {"L*": 76, "a*": 0, "b*": 1, "C*": 1}, "sunlight_absorbed_by_an_opaque_piece_percent": 46, "daylight_through_a_10_nm_film_percent": 24, "width_of_hyperbolic_range_eV": 0.0, "absorption_of_a_small_sphere_in_water_um2_per_um3": {"400 to 700 nm": 13, "700 to 1350 nm": 5.1}, "mean_interband_ε2_from_800_to_2500_nm": 35}, "structure": {"cell": {"a": 6.637, "c": 3.564}, "sites": [["Ta", "4g", 0.1742, 0.6742, 0], ["V", "2b", 0, 0, 0.5], ["Ga", "4h", 0.3708, 0.8708, 0.5]], "relaxed_in": "r²SCAN", "starting_structure": "a calculated one from the Alexandria database"}, "ground_state": {"method": "r²SCAN", "program": "dft", "energy_above_hull_meV_per_atom": 70, "magnetic_order": "none"}, "notes_on_the_results": {"notes": ["The free electrons' plasma energy is 3.49 eV (3.2 across c and 4.0 along c). The plasmon is given for light polarised along c, where the crystal conducts best. That polarisation's ε₁ first rises through zero at 0.90 eV, but with an ε₂ of 18 that is too damped to count as a plasmon. The lowest zero that is sharp, or has little loss, is the plasmon at 19.48 eV.", "For light polarised along c, the ε₂ of the transitions between bands is already over 1 at 0.3 eV, the lowest energy that is looked at, so no onset is given. A clear window, in which it stays under 1 just above the plasmon, is looked for only where the plasmon lies under 5 eV.", "The absorption of a small sphere of it in water has no strong, clear peak between 0.5 and 5 eV, but rises to 47 μm² per μm³ by 5 eV. The sphere's plasmon needs ε₁ near −3.5 and a small ε₂.", "From 0.90 eV to 1.50 eV, ε₁ is negative for one polarisation and positive for another, and that is the widest of several such stretches. But to count as hyperbolic it has to be larger in size than ε₂ in both, and no such range is 0.05 eV wide. Within that stretch it comes nearest at 1.28 eV, where ε is −2.7 + 31i across c and 9.4 + 20i along c."]}, "run_times": {"this_property": ["r²SCAN single point with independent-particle optics (10 atoms, 384 k-points, 96-point k-mesh for the optics, 144 bands, k·p interpolation between the k-points): 65 s on 4 vCPUs (AMD EPYC)."]}}